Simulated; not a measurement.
{"formula": "Sb8Te9", "space_group": "R-3m", "property": "dilute substitutional solute", "of": {"solute": "Mn"}, "method": {"name": "r²SCAN+rVV10 supercell, relaxed in a fixed cell and corrected for its strain", "program": "dft", "known_error": "In pure non-magnetic metals, plain r²SCAN missed 22 measured heats of solution by 0.13 eV on average and up to 0.5, 32 changes of volume by 0.6 Å³ and up to 3.8, with transition metals' the worst, and 18 bindings with a vacancy by 0.07 eV and up to 0.2, and all three heats at saturation were 0.3 to 0.7 eV too high; no compound was checked."}, "notes": ["One atom of Mn took the place of one of Sb or Te in a supercell of 136 atoms that repeats every 11.4 Å, and the atoms were relaxed in the fixed cell. Each of nine unlike sites was calculated.", "An element's sites are numbered in the order in which the structure lists them.", "The values leave out spin–orbit coupling."], "caution": "Some of these results are doubtful; see the notes after them.", "values": {"replaces": "Sb", "site": ["Sb", "6c", 0, 0, 0.1179], "heat_of_solution_from_its_element_eV": -0.96, "chemical_potential_of_the_replaced_atom_for_that_heat_from_its_element_eV": -0.02, "heat_of_solution_at_saturation_eV": -0.02, "change_of_volume_Å3_per_solute_atom": -13.8, "solute_moment_μB": 4.4}, "structure": {"cell": {"a": 4.293, "c": 103.94}, "sites": [["Sb", "6c", 0, 0, 0.1179], ["Sb", "6c", 0, 0, 0.174], ["Sb", "6c", 0, 0, 0.3523], ["Sb", "6c", 0, 0, 0.4133], ["Te", "3a", 0, 0, 0], ["Te", "6c", 0, 0, 0.0637], ["Te", "6c", 0, 0, 0.2343], ["Te", "6c", 0, 0, 0.2981], ["Te", "6c", 0, 0, 0.4676]], "relaxed_in": "r²SCAN+rVV10", "starting_structure": "a measured one from the Crystallography Open Database"}, "ground_state": {"method": "r²SCAN+rVV10", "program": "dft", "energy_above_hull_meV_per_atom": 0, "magnetic_order": "none"}, "notes_on_the_results": {"notes": ["Its heat of solution on Sb1 is −0.96 eV, counted from antiferromagnetic δ-Mn (space group Im-3m, lower in r²SCAN+rVV10 than its usual form), so dissolving it gives off heat. That is for the growth of the host that favours the solute most, with a chemical potential, counted from the element at 0 K, of −0.02 eV for Sb, in equilibrium with solid Sb₂Te₃ from the Materials Project. The heat would be −0.91 eV on Sb4, −0.86 eV on Sb3, 0.77 eV on Sb2, 1.00 eV on Te2, 1.06 eV on Te4, 1.10 eV on Te5, 1.79 eV on Te3 and 1.92 eV on Te1, in the growth that favours each. At saturation the heat on Sb1 is −0.02 eV, with chemical potentials, counted from the elements at 0 K, of −0.93 eV for Mn and −0.02 eV for Sb, in equilibrium with solid Sb₂Te₃ from the Materials Project and solid MnTe from our own calculations. That heat depends on how stable solid MnTe really is, for which only a predicted structure was used. With little or no cost even then, it may dissolve far beyond the dilute limit, or form a compound that isn't listed.", "With the Mn on Sb1, relaxing moves the nearest atoms: 6 Te by 0.15 Å inwards on average. The Mn ends 0.12 Å off the site, and as nearest neighbours has 6 Te at 2.90 to 2.97 Å. By the cell's stress and the host's bulk modulus, each atom of Mn would shrink the crystal by 13.8 Å³, or 42% of a mean atom's volume. The Mn has a moment of 4.42 μB. A real solute's may fluctuate or be screened, which this calculation can't show, and its size and heat depend on it. The cell has a net moment of 4.91 μB, along the solute's.", "On Sb4 the Mn would change the volume by −14.7 Å³, has a moment of 4.42 μB, and has 6 Te at 2.89 to 3.00 Å. On Sb3 it would change the volume by −17.2 Å³, has a moment of 4.43 μB, and has 6 Te at 2.89 to 3.00 Å. On Sb2 it would change the volume by −16.2 Å³, has a moment of 4.30 μB, and has 3 Sb at 2.86 Å and 3 Te at 3.07 to 3.16 Å. On Te2 it would change the volume by −18.8 Å³, ends 0.83 Å off the site, has a moment of 4.30 μB, and has 3 Sb at 2.96 Å and 3 Te at 2.98 to 3.02 Å.", "No site between the atoms was calculated. Each cell was relaxed again after the Mn had been pushed 0.3 Å off its place, so that no symmetry could hold it. That gained no more than 0.02 eV. A lower form may still have been missed. Zero-point motion and the entropy of vibrations are left out.", "Only the neutral solute was calculated. The host's bands only touch or overlap slightly, so the real crystal may have a gap, and a charged solute may then cost less.", "The remaining notes are on the crystal's structure and ground state.", "The ground state's bands, in r²SCAN+rVV10, touch or overlap only slightly, and that functional can close a real gap.", "Spin–orbit coupling takes the ground state's density of states at the Fermi level from 0.01 to 0.03 per eV per atom."]}, "run_times": {"this_property": ["Choice of a supercell: 2 s on 16 vCPUs (AMD EPYC).", "r²SCAN+rVV10 single point (17 atoms, 120 k-points): 12 s on 16 vCPUs (AMD EPYC).", "r²SCAN+rVV10 single point, 23 runs: from 16 s (17 atoms, 120 k-points) to 12 min (136 atoms, 15 k-points, spin-polarised) on 16 vCPUs (AMD EPYC), summing to 2.2 h.", "r²SCAN+rVV10 relaxation in a fixed cell, 37 runs (136 atoms, 4 k-points): from 1.8 min (6 steps) to 9.3 min (19 steps) on 16 vCPUs (AMD EPYC), summing to 3.5 h.", "Together these used 91 vCPU-hours.", "Its runs, timed or not, include those on the perfect crystal, but not any shared ones behind its elements' energies and its competing phases."]}}